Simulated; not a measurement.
{"material": "amorphous In₄₄Ga₃₀Zr₂₆ oxide", "family": "amorphous oxide semiconductors", "design": {"base": "In", "second": "Zr", "second_percent": 26, "third": "Ga", "third_percent": 30, "fourth": null, "fourth_percent": 0}, "nominal_atomic_percent": {"Ga": 11.41, "In": 16.73, "O": 61.98, "Zr": 9.89}, "method": "One cell of this glass, which learned potentials quenched from the melt and DFT then relaxed. One cell's values scatter about the glass's. Springs kept the hot anions from pairing. So fast a quench leaves more disorder than a real glass has, and the composition may really crystallise or unmix. VASP then calculated the cells in r²SCAN+rVV10 at one k-point, without spin. A cell counts as relaxed if no force is over 0.15 eV/Å. A learned potential proposes how the ions follow a strain or a field, and directions in which it slides are pinned. That can leave one cell's modulus a fifth too high. The moduli are Voigt's averages, an upper bound. Neighbours are counted within 1.32 times the cation's usual distance to its three nearest anions, and their means are over the cations. The mean bond length averages each kind of bond's median. The formation energy is from the elements' crystals and molecules, whose runs had their own cutoff and k-meshes, with no correction. The electrons' responses are plain r²SCAN's. The spectrum is of independent electrons on a finer mesh, with the empty bands raised by HSE06's shift. Tauc's line is fitted where α is 30,000 to 200,000 per cm, and no gap is given where it ends well below the cells' lowest transitions. The index is at 633 nm, from ε∞ in a finite field, with that spectrum's dispersion.", "check_against_measurements": {"summary": "Against measurements on dense films and bulk glasses of oxides and oxynitrides, this method's mean error, and its root-mean-square error in a change, were: density 1% low and 5% (45 cases); Young's modulus 18% low and 21% (29 cases); index 1% high and 3% (34 cases); dielectric constant κ 3% low and 37% (76 cases); Tauc gap 13% low and 23% (31 cases, and 1 with no value). Over amorphous materials of all sorts, they were 1% high and 2% for 50 bond lengths, and 1% high and 13% for 53 coordination numbers. No formation energy or thermal conductivity was compared.", "properties": {"density": {"bar": "met", "least_change_taken_as_resolved": "12%"}, "Young's modulus": {"bar": "missed, with an error in a change of 21% (23% among films), against a bar of 11% and 64% for predicting no change", "least_change_taken_as_resolved": "26%"}, "refractive index": {"bar": "missed, with an error in a change of 4.1% among films, against a bar of 3.5% and 19% for predicting no change", "least_change_taken_as_resolved": "7%"}, "dielectric constant κ": {"bar": "missed, with an error in a change of 37% (45% among films), against a bar of 15% and 90% for predicting no change", "least_change_taken_as_resolved": "57%"}, "mean bond length": {"bar": "missed, with an error in a change of 2.7% among films, against a bar of 2% and 22% for predicting no change", "least_change_taken_as_resolved": "4%"}, "mean coordination number": {"bar": "missed, with an error in a change of 13% (15% among films), against a bar of 10% and 69% for predicting no change", "least_change_taken_as_resolved": "17%"}}}, "atoms_in_the_cell": {"Ga": 11, "In": 17, "O": 62, "Zr": 10}, "density_g_per_cm3": 5.798, "youngs_modulus_gpa": 101.713, "mean_coordination": 5.211, "mean_bond_length_angstrom": 2.066, "formation_energy_ev_per_atom": -2.37, "bulk_modulus_gpa": 99.375, "shear_modulus_gpa": 38.255, "failures": [], "structure_from_the_learned_potential": {"cubic_cell_side_angstrom": 10.955, "positions_angstrom": {"Ga": [[3.682, 5.425, 1.543], [9.431, 5.112, 8.094], [0.597, 3.423, 9.91], [4.994, 6.163, 4.39], [9.823, 9.631, 3.678], [1.478, 4.246, 3.316], [1.765, 10.281, 3.635], [3.788, 5.607, 7.753], [8.297, 9.912, 0.901], [3.449, 10.57, 1.114], [7.384, 7.813, 3.338]], "In": [[0.808, 1.322, 1.552], [5.472, 7.867, 0.548], [6.814, 4.724, 1.883], [9.869, 1.941, 4.1], [2.254, 1.043, 8.021], [4.681, 10.152, 8.968], [6.872, 1.106, 3.142], [8.606, 2.22, 0.204], [2.091, 6.483, 9.9], [6.687, 5.216, 9.261], [6.156, 7.817, 6.565], [9.706, 5.751, 0.53], [0.916, 4.02, 6.447], [8.326, 9.449, 9.005], [4.62, 9.448, 3.859], [7.507, 10.712, 6.116], [6.457, 1.856, 8.371]], "O": [[3.048, 3.395, 3.77], [5.425, 4.514, 5.038], [7.947, 2.72, 3.963], [9.64, 10.223, 10.601], [5.086, 5.661, 2.644], [8.621, 8.969, 2.423], [8.157, 6.215, 2.619], [2.533, 7.021, 7.959], [10.696, 2.275, 0.08], [0.273, 0.644, 8.643], [0.02, 0.243, 3.317], [0.477, 5.02, 4.644], [1.02, 8.034, 10.937], [8.538, 4.088, 0.933], [5.134, 1.814, 4.43], [5.081, 0.085, 2.506], [8.43, 1.809, 9.191], [3.454, 3.703, 1.078], [3.968, 1.334, 0.525], [6.313, 9.49, 5.083], [7.83, 4.37, 7.61], [8.758, 5.876, 9.635], [2.952, 9.169, 2.394], [8.647, 4.913, 5.116], [9.331, 8.025, 4.763], [6.008, 3.283, 9.864], [6.667, 6.882, 4.79], [4.298, 1.234, 8.75], [2.198, 5.797, 2.597], [0.248, 2.989, 2.759], [7.772, 1.787, 6.58], [2.924, 4.721, 6.418], [5.829, 8.315, 2.517], [4.322, 9.466, 10.83], [8.082, 0.7, 1.456], [2.133, 2.617, 9.433], [10.406, 8.483, 8.772], [4.616, 8.932, 7.364], [1.618, 10.724, 0.37], [2.521, 0.802, 2.66], [10.46, 6.091, 6.948], [3.545, 4.905, 9.455], [6.131, 5.936, 0.178], [9.288, 10.469, 7.186], [5.524, 6.176, 7.781], [8.61, 0.078, 4.302], [7.201, 8.955, 10.724], [6.027, 2.806, 1.959], [0.579, 8.806, 3.296], [2.363, 9.917, 8.388], [10.655, 3.628, 8.265], [7.995, 8.102, 7.436], [10.694, 6.483, 2.168], [5.465, 3.05, 7.012], [2.93, 10.081, 5.05], [3.373, 6.955, 0.592], [6.662, 10.674, 8.255], [2.268, 2.191, 6.363], [0.605, 5.145, 10.54], [3.943, 7.492, 5.118], [10.486, 2.405, 5.996], [0.795, 8.787, 6.169]], "Zr": [[2.733, 8.602, 6.58], [9.73, 6.096, 4.083], [7.185, 3.672, 5.709], [0.581, 9.833, 9.807], [4.184, 2.15, 2.505], [4.008, 2.915, 10.201], [1.507, 7.628, 1.898], [9.711, 1.5, 7.643], [4.012, 3.003, 5.63], [10.068, 8.082, 6.858]]}}, "structure_relaxed_by_dft": {"cubic_cell_side_angstrom": 10.981, "positions_angstrom": {"Ga": [[3.702, 5.437, 1.547], [9.45, 5.12, 8.119], [0.583, 3.428, 9.947], [5.015, 6.174, 4.405], [9.85, 9.643, 3.697], [1.492, 4.27, 3.324], [1.769, 10.299, 3.644], [3.801, 5.633, 7.755], [8.317, 9.928, 0.906], [3.462, 10.594, 1.117], [7.4, 7.809, 3.319]], "In": [[0.818, 1.332, 1.563], [5.477, 7.885, 0.537], [6.833, 4.723, 1.871], [9.888, 1.94, 4.118], [2.259, 1.05, 8.044], [4.688, 10.193, 8.992], [6.878, 1.114, 3.154], [8.611, 2.214, 0.208], [2.09, 6.492, 9.923], [6.698, 5.231, 9.282], [6.164, 7.85, 6.57], [9.72, 5.775, 0.528], [0.92, 4.033, 6.464], [8.34, 9.485, 9.022], [4.638, 9.475, 3.857], [7.527, 10.74, 6.135], [6.478, 1.867, 8.389]], "O": [[3.061, 3.405, 3.778], [5.453, 4.528, 5.069], [7.963, 2.728, 3.968], [9.667, 10.254, 10.636], [5.113, 5.663, 2.652], [8.649, 8.973, 2.428], [8.19, 6.213, 2.611], [2.536, 7.038, 7.976], [10.706, 2.278, 0.099], [0.277, 0.642, 8.659], [0.019, 0.244, 3.328], [0.487, 5.042, 4.659], [1.036, 8.057, 10.957], [8.561, 4.097, 0.915], [5.146, 1.821, 4.422], [5.085, 0.09, 2.497], [8.452, 1.798, 9.216], [3.44, 3.711, 1.077], [3.947, 1.344, 0.52], [6.307, 9.53, 5.11], [7.84, 4.38, 7.629], [8.773, 5.898, 9.659], [2.96, 9.18, 2.4], [8.687, 4.923, 5.124], [9.377, 8.034, 4.785], [6.016, 3.297, 9.883], [6.696, 6.906, 4.795], [4.309, 1.254, 8.783], [2.229, 5.831, 2.626], [0.26, 2.99, 2.788], [7.809, 1.797, 6.593], [2.937, 4.734, 6.421], [5.839, 8.337, 2.512], [4.34, 9.491, 10.852], [8.079, 0.694, 1.465], [2.124, 2.618, 9.464], [10.418, 8.514, 8.802], [4.624, 8.962, 7.393], [1.614, 10.746, 0.379], [2.527, 0.802, 2.677], [10.495, 6.107, 6.98], [3.543, 4.916, 9.463], [6.136, 5.948, 0.173], [9.313, 10.493, 7.204], [5.541, 6.214, 7.81], [8.631, 0.065, 4.317], [7.22, 8.964, 10.748], [6.034, 2.804, 1.943], [0.583, 8.816, 3.302], [2.372, 9.946, 8.411], [10.668, 3.63, 8.29], [8.01, 8.128, 7.449], [10.736, 6.479, 2.168], [5.487, 3.035, 7.016], [2.947, 10.093, 5.06], [3.378, 6.971, 0.587], [6.673, 10.704, 8.283], [2.282, 2.221, 6.398], [0.591, 5.162, 10.564], [3.966, 7.5, 5.16], [10.517, 2.415, 6.01], [0.795, 8.825, 6.203]], "Zr": [[2.74, 8.629, 6.604], [9.77, 6.108, 4.086], [7.218, 3.684, 5.721], [0.584, 9.855, 9.835], [4.18, 2.154, 2.496], [4.007, 2.933, 10.215], [1.519, 7.642, 1.898], [9.745, 1.504, 7.663], [4.027, 3.017, 5.64], [10.089, 8.101, 6.88]]}}, "run_times": ["melt and quench on the learned potential PET-MAD-S 1.6 (with VASP's single points, to correct its pressure), 6 runs (97 to 100 atoms): 2,510 to 8,035 s each on 16 vCPUs (AMD EPYC, Intel Xeon).", "r²SCAN+rVV10 relaxation in VASP, 6 runs (97 to 100 atoms): 818 to 6,525 s each on 16 vCPUs (AMD EPYC, Intel Xeon).", "r²SCAN response to a field in VASP, 4 runs (100 atoms): 1,293 to 2,682 s each on 16 vCPUs (AMD EPYC, Intel Xeon).", "r²SCAN+rVV10 force constants in VASP, 4 runs (100 atoms): 1,305 to 3,976 s each on 16 vCPUs (AMD EPYC, Intel Xeon).", "r²SCAN+rVV10 elastic constants in VASP, 6 runs (97 to 100 atoms): 2,246 to 4,847 s each on 16 vCPUs (AMD EPYC, Intel Xeon).", "HSE06 levels in VASP, 4 runs (100 atoms): 245 to 439 s each on 16 vCPUs (AMD EPYC, Intel Xeon).", "r²SCAN optical spectrum in VASP, 4 runs (100 atoms): 1,304 to 2,381 s each on 16 vCPUs (AMD EPYC, Intel Xeon)."]}